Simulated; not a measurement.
{"formula": "NaCoGaF6", "space_group": "P-31c", "property": "refractive index and optical absorption", "method": {"name": "r²SCAN+U by independent particles, moved to HSE06's gap, without excitons, local fields, phonons or spin–orbit coupling", "program": "dft", "known_error": "We have no test on magnets, and in our tests on 54 other crystals with direct gaps over 1.2 eV, it missed the refractive index measured below the gap by 3% on average."}, "notes": ["In a magnet one shift for all transitions is crude, and those within an ion's own shell, which colour many such crystals, are missing.", "The onsets share the error of HSE06's gap. In our tests on 44 magnetic insulators of 3d metals, HSE06 missed the measured gap, mostly an edge of absorption, by 0.7 eV on average, and was usually too wide.", "The remaining notes are on the crystal's structure and ground state.", "In our tests on five chlorides and bromides, the gap in r²SCAN with a U was up to 1.5 eV too narrow. We have tested no fluoride, whose gap may be several eV too narrow.", "r²SCAN+U can choose the wrong magnetic order, or give one to a crystal that really has none."], "caution": "The crystal's structure or ground state is in some doubt; see the notes after the results.", "structure": {"cell": {"a": 5.223, "c": 9.544}, "sites": [["Na", "2b", 0, 0, 0], ["Co", "2c", "1/3", "2/3", 0.25], ["Ga", "2d", "2/3", "1/3", 0.25], ["F", "12i", 0.0215, 0.3699, 0.6413]], "relaxed_in": "r²SCAN+U (U = 2.3 eV on Co)", "starting_structure": "a calculated one from the Alexandria database"}, "values": {"refractive_index_at_long_wavelengths": 1.44, "electronic_permittivity": 2.06, "refractive_index_at_589_nm": 1.44, "refractive_index_at_589_nm_by_polarisation": {"across c": 1.45, "along c": 1.42}, "birefringence_at_long_wavelengths": 0.031, "birefringence_at_589_nm": 0.032, "abbe_number": 85, "onset_of_direct_absorption_at_1_per_μm_eV": 7.56, "onset_above_band_gap_eV": 2.46, "onset_of_direct_absorption_at_10_per_μm_eV": 8.67, "direct_absorption_at_589_nm_per_μm": 0, "efficiency_of_an_ideal_solar_cell_0.5_μm_thick_by_direct_absorption_percent": 0.0}, "ground_state": {"method": "r²SCAN+U", "program": "dft", "energy_above_hull_meV_per_atom": 4, "magnetic_order": "ferromagnetic", "kind_of_order_is_decided_in_this_method": false}, "notes_on_the_results": {"notes": ["Every transition is moved up by 1.05 eV, which makes the least direct gap 5.14 eV, as in HSE06. The band gap in HSE06 is 5.10 eV, and without phonons nothing is absorbed between the two.", "The transition across r²SCAN+U's least direct gap, at Γ, is forbidden or nearly so: its Kane energy 2|p|²/m is under 0.01 eV. The first transition at that point whose mean Kane energy is 1 eV or more lies 2.97 eV higher.", "Direct absorption that is under 1 per μm, but can still matter in a thick piece, begins at the least direct gap of 5.14 eV.", "Some polarisation reaches 1 per μm at 7.31 eV, and at 7.63 eV all of them do, a spread of 0.32 eV. By axis, it is first reached at 7.31 eV across c and 7.63 eV along c.", "Up to 12 eV, the mean ε₂, smoothed by 0.1 eV, has peaks of 1.4 at 9.4 eV, 1.5 at 9.9 eV and 1.5 at 10.5 eV.", "The remaining notes are on the crystal's structure and ground state.", "The magnetic order is undecided, since the lowest states are too close to rank with confidence."]}, "run_times": {"this_property": ["HSE06 single point (18 atoms, 32 k-points, spin-polarised): 37 s on 16 vCPUs (Intel Xeon).", "r²SCAN+U single point with independent-particle optics (18 atoms, 196 k-points, 145 bands, k·p interpolation between the k-points, spin-polarised): 76 s on 16 vCPUs (Intel Xeon).", "r²SCAN+U single point with independent-particle optics (18 atoms, 196 k-points, 1 k-point for the optics, 41 empty bands, spin-polarised): 37 s on 16 vCPUs (Intel Xeon).", "Together these used 40 vCPU-minutes."]}}